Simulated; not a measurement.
{"formula": "Ba3Ag2Te4", "space_group": "C2/m", "property": "electronic permittivity and Born charges", "method": {"name": "HSE06 perturbation theory, with the ions held, on the structure from r²SCAN+rVV10", "program": "dft", "known_error": "In our tests of HSE06 on 19 crystals without moments, the electronic permittivity was typically 2% from the measured one, and at worst 35% too low."}, "notes": ["The indices and the reflectance, at normal incidence, hold well below the gap and above the vibrations, and the polarisability is by Clausius and Mossotti's relation. A single permittivity is a mean over directions, and the single index and the reflectance follow from the mean electronic permittivity. The principal indices are listed lowest first, and the birefringence is their spread.", "Tensors have x along a and y in the plane of a and b, and a Born tensor is that of the atom at its site's listed position, with a row for each direction of the field. An element's sites are numbered in the structure's order.", "The structure's stability wasn't tested in HSE06.", "The values leave out spin–orbit coupling.", "The remaining notes are on the crystal's structure and ground state.", "r²SCAN+rVV10 puts Cu's and Ag's filled d levels too high, so such a compound's gap is typically 0.6 to 1.1 eV too narrow, and can close.", "With spin–orbit coupling a gap in r²SCAN+rVV10 is usually too narrow, so it needn't be nearer the real one than the gap without."], "caution": "Some of these results are doubtful; see the notes after them.", "structure": {"cell": {"a": 15.866, "b": 4.638, "c": 10.136, "beta": 123.75}, "sites": [["Ag", "4i", 0.3076, 0, 0.6138], ["Ba", "2a", 0, 0, 0], ["Ba", "4i", 0.3663, 0, 0.2836], ["Te", "4i", 0.0848, 0, 0.4021], ["Te", "4i", 0.3202, 0, 0.9065]], "relaxed_in": "r²SCAN+rVV10", "starting_structure": "a calculated one from the Alexandria database"}, "values": {"electronic_permittivity": 6.8, "refractive_index": 2.61, "principal_refractive_indices": [2.576, 2.613, 2.635], "birefringence": 0.059, "reflectance_below_the_gap": 0.199, "electronic_polarisability_Å3_per_formula_unit": 48.8, "electronic_permittivity_tensor": [[6.94, 0, 0.01], [0, 6.83, 0], [0.01, 0, 6.64]], "born_charges_e": [{"site": "Ag", "mean": 1.03, "tensor": [[1.01, 0, 0], [0, 1.17, 0], [0.01, 0, 0.9]]}, {"site": "Ba1", "mean": 2.49, "tensor": [[2.2, 0, 0.56], [0, 2.45, 0], [0.45, 0, 2.83]]}, {"site": "Ba2", "mean": 2.84, "tensor": [[2.94, 0, -0.05], [0, 2.81, 0], [0.08, 0, 2.78]]}, {"site": "Te1", "mean": -2.62, "tensor": [[-2.63, 0, -0.16], [0, -2.81, 0], [-0.17, 0, -2.41]]}, {"site": "Te2", "mean": -2.5, "tensor": [[-2.42, 0, -0.07], [0, -2.39, 0], [-0.15, 0, -2.69]]}]}, "ground_state": {"method": "r²SCAN+rVV10", "program": "dft", "energy_above_hull_meV_per_atom": 32, "magnetic_order": "none"}, "notes_on_the_results": {"notes": ["Those differ slightly, which adds to the error of any difference between the runs, and can by itself fail a check.", "The field's first k-mesh was too coarse, so HSE06's response is from a finer one."]}, "run_times": {"this_property": ["HSE06 single point (9 atoms, 24 k-points): 14 s on 16 vCPUs (AMD EPYC).", "HSE06 DFPT permittivity and Born charges with their ground state (9 atoms, 24 k-points): 18 min on 32 vCPUs (AMD EPYC).", "r²SCAN DFPT permittivity and Born charges with their ground state (9 atoms, 24 k-points): 71 s on 16 vCPUs (AMD EPYC).", "r²SCAN DFPT permittivity and Born charges with their ground state (9 atoms, 48 k-points, 243-point k-mesh for the density and further k-points of its own for the field's response): 78 s on 16 vCPUs (AMD EPYC).", "HSE06 DFPT permittivity and Born charges with their ground state (9 atoms, 72 k-points, further k-points of its own for the field's response): 5.9 min on 32 vCPUs (AMD EPYC).", "Together these used 13 vCPU-hours."]}}